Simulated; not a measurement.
{"material": "I-42d SiO₂(001) on P4₂/mnm MoO₂(001)", "what": "A dielectric film's permittivity, and the inverse capacitance of its ideal interface, calculated in r²SCAN+rVV10", "check_against_measurements": "The interface capacitance from this method failed its check against measurements, so it is only an ideal, abrupt interface's and shouldn't be taken for a real device's. On six measured capacitors it did worse than guessing, being about 60 m²/F too low for two of amorphous Al₂O₃, for which sapphire stood in, and from 7 too low to 9 too high for the others. The permittivities were far better than guessing, but also missed the bars that were set beforehand: the static one through a few crystals with soft modes, and the electronic one narrowly.", "cell": {"method": "Both lattices are from r²SCAN+rVV10 in VASP, and the electrode is strained to fit the film. This is the pair's smallest fit, whose faces needn't be those that would grow. The learned potential PET-MAD, with D3's dispersion, relaxed 32 placings and chose the endings and how the two lie. r²SCAN+rVV10 in our DFT code then relaxed the stack to 0.01 eV/Å, within any symmetry that it nearly had, and with the electrode's last 3 Å held where that potential left it. The DFT runs have no spin. It wasn't searched for unstable modes, and nothing tests whether the two would react.", "film": {"bulk_lattice_lengths_A": [4.886, 4.886, 7.298], "atoms": 36, "thickness_between_outer_atoms_A": 19.9, "plane_at_the_interface_before_relaxing": "1 O"}, "electrode": {"bulk_lattice_lengths_A": [4.912, 4.912, 2.706], "atoms": 27, "thickness_between_outer_atoms_A": 11.0, "plane_at_the_interface_before_relaxing": "1 Mo and 2 O", "strain_in_the_plane": "−0.5% and −0.5%"}, "shortest_distance_across": "1.63 Å, from the electrode's O to the film's Si"}, "definitions": "The permittivity is along the film's normal. For a film of thickness t, 1/C per area is t/(ε ε₀) plus this one interface's inverse capacitance, and a capacitor's other interface adds its own. t counts from where the film would begin if all its atoms had the density of its middle, and each Å by which that plane is moved into the film adds 11.29/ε m²/F. A negative value only means that the film acts thinner than t. The added oxide thickness is the same quantity in Å of SiO₂. The electrode's imperfect screening is included. A small part of that, the Fermi level's rise within its bands, was worked out from its levels outside the program. Here t counts from 0.18 Å above the electrode's highest atom. Our DFT code's own output counts t from the input's dielectric_boundary, midway between the two sides, and lacks that small part, so it prints another value.", "with_relaxed_ions": {"method": "r²SCAN+rVV10, on 5×5 k-points with 0.15 eV of Gaussian smearing. A charged sheet over the film draws in 3×10¹² electrons per cm², and the values come from a straight line through the potential's change in the film. The ions relax in its field, at 0 K, with the film free along its normal and in shear but clamped in its plane. Constant forces cancel those that the first relaxation left.", "program": "Our DFT code (PAW, 500 eV)", "known_error": "The permittivity was a median of 4% from measurements at room temperature, on 39 crystals, but four of the five measured above 30 came out 18 to 110% too high. The inverse capacitance failed its check, and in trials on about 40 stacks a thicker film, a tighter relaxation or an electrode's finer k-mesh moved it by up to 0.8 m²/F, but for one that then fell into another structure.", "why_null": "In a trial with a tighter relaxation, this stack fell into another structure under the gate.", "errors_from_the_lines_bend_and_any_leak_alone": {"permittivity": 0.02, "inverse_capacitance_m2_per_F": 0.2}, "static_permittivity": 4.03, "inverse_interface_capacitance_m2_per_F": null, "added_oxide_thickness_A": null}, "with_frozen_ions": {"method": "r²SCAN+rVV10, on 5×5 k-points with 0.15 eV of Gaussian smearing. A charged sheet over the film draws in 3×10¹² electrons per cm², and the values come from a straight line through the potential's change in the film. The ions are frozen.", "program": "Our DFT code (PAW, 500 eV)", "known_error": "The permittivity was 5% too high on average, against 36 measured crystals. This inverse capacitance wasn't compared with measurements. A k-mesh twice as fine moved it by up to 0.3 m²/F on ten electrodes. VASP repeated it within 0.5 on five of the six stacks that had a value in both codes.", "errors_from_the_lines_bend_and_any_leak_alone": {"permittivity": 0.009, "inverse_capacitance_m2_per_F": 0.2}, "electronic_permittivity": 2.21, "inverse_interface_capacitance_m2_per_F": -1.5, "added_oxide_thickness_A": -0.5}, "bulk_crystal": {"method": "The dielectric response of the film's bulk crystal in r²SCAN+rVV10, along the film's normal, at 0 K and in a fixed cell", "program": "our DFT code", "known_error": "Against measurements, the electronic value was 5% too high on average (41 crystals). The static one was a median of 5% off (43), but up to 60% too high where a mode is soft, and over three times too high in rutile.", "pressure_at_this_lattice_GPa": -0.3, "static_permittivity": 4.02, "electronic_permittivity": 2.21}, "structure": {"about": "As relaxed above. The first 36 atoms are the film's.", "cell_in_the_plane_A": [[4.886, 0.0], [0.0, 4.886]], "symbols": "O Si O O Si O O Si O O Si O O Si O O Si O O Si O O Si O O Si O O Si O O Si O O Si O Mo O O Mo O O Mo O O Mo O O Mo O O Mo O O Mo O O Mo O O Mo O O", "positions_A": "4.57 0.23 38.23; 0.19 1.46 37.52; 1.72 1.86 37.29; 4.20 2.49 36.66; 2.68 2.43 36.12; 2.16 3.88 35.64; 2.67 1.43 34.84; 2.18 -0.02 34.37; 3.15 4.25 33.23; 0.69 0.17 33.77; -0.31 -0.27 32.58; 4.31 0.91 31.52; 0.35 3.35 31.83; -0.02 2.21 30.76; 1.28 1.78 29.92; 3.72 2.80 29.78; 2.44 2.30 28.93; 1.87 3.55 28.07; 2.91 1.10 27.96; 2.39 4.73 27.10; 3.62 4.16 26.22; 1.17 0.32 26.16; -0.04 -0.27 25.28; 4.35 0.87 24.25; 0.47 3.32 24.46; -0.14 2.21 23.46; 0.98 1.88 22.34; 3.42 2.78 22.75; 2.28 2.52 21.64; 1.94 3.95 20.98; 2.79 1.52 20.49; 2.67 0.03 19.91; 4.15 4.40 19.56; 1.71 -0.01 18.57; 0.26 4.01 18.36; 0.48 2.44 18.29; 1.31 1.25 6.26; 4.88 4.84 6.00; 2.61 2.56 6.00; 3.75 3.70 7.36; 0.23 2.34 7.42; 2.39 0.17 7.42; 1.31 1.26 8.70; 4.82 4.77 8.70; 2.69 2.62 8.70; 3.75 3.70 9.93; 0.24 2.32 10.10; 2.37 0.18 10.10; 1.32 1.27 11.44; 4.77 4.74 11.46; 2.72 2.64 11.45; 3.75 3.70 12.95; 0.29 2.31 12.86; 2.32 0.19 12.87; 1.30 1.24 14.29; 4.79 4.82 14.22; 2.71 2.57 14.19; 3.72 3.69 15.45; 0.29 2.41 15.57; 2.34 0.13 15.61; 1.38 1.42 16.81; 4.74 4.75 16.96; 2.76 2.56 16.82"}, "run_times": ["structure search with the learned potential PET-MAD and D3 (63 atoms): 293 s on 16 vCPUs (Intel Xeon).", "r²SCAN+rVV10 relaxation of the stack in our DFT code (63 atoms): 247 s on 16 vCPUs (AMD EPYC).", "r²SCAN+rVV10 gating of the stack with frozen ions in our DFT code (63 atoms): 196 s on 16 vCPUs (AMD EPYC).", "r²SCAN+rVV10 gating of the stack with relaxed ions in our DFT code (63 atoms): 1,077 s on 16 vCPUs (AMD EPYC).", "r²SCAN+rVV10 dielectric response of the bulk crystal in our DFT code (6 atoms): 30 s on 16 vCPUs (AMD EPYC)."]}